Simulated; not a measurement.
{"formula": "Pd5Pt6Ga", "space_group": "Immm", "property": "optical response and colour of a metal", "method": {"name": "r²SCAN", "program": "dft", "known_error": "In our tests on 21 metals, its reflectance near 633 nm missed the measured one by 4 percentage points in the median, but by 19 to 28 in copper, TiN and AuAl₂, and in an earlier test by 38 in VN."}, "notes": ["The spectrum is that of independent particles, without local fields or spin–orbit coupling. The free electrons' damping isn't calculated, but taken as 0.1 eV. The transitions between bands are smeared by 0.1 eV, and their lifetimes, which would smooth peaks and dips, are left out.", "A reflectance is a flat surface's at normal incidence, and the colour is that of its mirror reflection in daylight. They and ε are means over polarisations. The film is free-standing and has that mean ε, and the sunlight is AM1.5G. The sphere is far smaller than the wavelength, and a value for a range is a mean over photon energy.", "The lowest plasmon is taken as the first energy at which ε₁ rises through zero with an ε₂ under 2, or under 5 if that zero is sharp."], "values": {"unscreened_plasma_energy_of_free_electrons_eV": 4.7, "least_unscreened_plasma_energy_over_polarisations_eV": 4.39, "polarisation_of_plasmon_and_onset": "along a", "lowest_plasmon_eV": null, "interband_onset_eV": null, "reflectance_percent": {"450 nm": 66, "550 nm": 71, "633 nm": 74, "650 nm": 74}, "permittivity_at_633_nm": {"ε1": -19, "ε2": 22}, "interband_ε2": {"0.5 eV": 141, "0.75 eV": 79, "1 eV": 54, "1.25 eV": 41, "1.5 eV": 32, "2 eV": 20, "3 eV": 11, "5 eV": 4.8}, "plasmonic_quality_−ε1/ε2_at_633_nm": 0.87, "colour_CIELAB": {"L*": 88, "a*": 0, "b*": 5, "C*": 5}, "sunlight_absorbed_by_an_opaque_piece_percent": 25, "daylight_through_a_10_nm_film_percent": 20, "width_of_hyperbolic_range_eV": 0.0, "absorption_of_a_small_sphere_in_water_um2_per_um3": {"400 to 700 nm": 14, "700 to 1350 nm": 2.6}, "mean_interband_ε2_from_800_to_2500_nm": 62}, "structure": {"cell": {"a": 3.892, "b": 7.851, "c": 11.764}, "sites": [["Pd", "2a", 0, 0, 0], ["Pd", "4i", 0, 0, 0.3353], ["Pd", "4j", 0.5, 0, 0.165], ["Pt", "4h", 0, 0.2438, 0.5], ["Pt", "8l", 0, 0.2526, 0.1656], ["Ga", "2d", 0.5, 0, 0.5]], "relaxed_in": "r²SCAN", "starting_structure": "a calculated one from the Alexandria database"}, "ground_state": {"method": "r²SCAN", "program": "dft", "energy_above_hull_meV_per_atom": 11, "magnetic_order": "none"}, "notes_on_the_results": {"notes": ["The free electrons' plasma energy is 4.70 eV (5.1 along a, 4.6 along b and 4.4 along c). The plasmon is given for light polarised along a, where the crystal conducts best. That polarisation's ε₁ first rises through zero at 6.26 eV, but with an ε₂ of 4.4 that is too damped to count as a plasmon. With such a loss a zero counts only if its width is under a fifth of its energy, and this one's width is more than that energy. That polarisation has no plasmon up to 24 eV.", "For light polarised along a, the ε₂ of the transitions between bands is already over 1 at 0.3 eV, the lowest energy that is looked at, so no onset is given.", "At 633 nm, depending on the polarisation, it reflects 76% along a, 72% along b and 74% along c, a contrast of 4 points.", "The absorption of a small sphere of it in water has no strong, clear peak between 0.5 and 5 eV, but rises to 102 μm² per μm³ by 5 eV. The sphere's plasmon needs ε₁ near −3.5 and a small ε₂.", "From 6.42 eV to 7.85 eV, ε₁ is negative for one polarisation and positive for another, and that is the widest of several such stretches. But to count as hyperbolic it has to be larger in size than ε₂ in both, and no such range is 0.05 eV wide. Within that stretch it comes nearest at 7.47 eV, where ε is −0.03 + 3.6i along a, 0.21 + 3.9i along b and −0.20 + 3.6i along c."]}, "run_times": {"this_property": ["r²SCAN single point with independent-particle optics (12 atoms, 324 k-points, 162-point k-mesh for the optics, 218 bands, k·p interpolation between the k-points): 4.1 min on 4 vCPUs (Intel Xeon)."]}}